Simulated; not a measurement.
{"formula": "Na4CrO5", "space_group": "I4", "property": "spin–orbit splittings at the band edges", "method": {"name": "r²SCAN with spin–orbit coupling", "program": "dft", "known_error": "In our tests on 11 semiconductors with no atom heavier than tellurium, r²SCAN's split-off energies were typically 5% under the measured ones (in Carrier and Wei, arXiv:cond-mat/0403409), while its gaps are usually too narrow, and its spin splittings have had only one test against measurement (Sakano et al., arXiv:1205.3005)."}, "notes": ["The bands, and so the gap, were made self-consistent with spin–orbit coupling, with no atom moved.", "Coordinates of k are in the reciprocal axes of the conventional cell.", "The remaining notes are on the crystal's structure and ground state.", "The gap in r²SCAN is typically 20 to 30% too narrow, by our tests."], "values": {"r²SCAN_gap_without_the_coupling_eV": 1.36, "r²SCAN_gap_with_the_coupling_eV": 1.36, "valence_top_at": "zone-boundary point k = (1, 0, 0)", "conduction_bottom_at": "near k = (0.54, 0, 0.46)", "valence_spin_splitting_meV": 0, "valence_spin_splitting_coefficient_α_eV_Å": "under 0.05", "conduction_spin_splitting_meV": 4, "conduction_spin_splitting_coefficient_α_eV_Å": "under 0.05"}, "structure": {"cell": {"a": 6.995, "c": 4.851}, "sites": [["Na", "8c", 0.0963, 0.3003, 0], ["Cr", "2a", 0, 0, 0.4412], ["O", "2a", 0, 0, 0.0984], ["O", "8c", 0.0758, 0.2381, 0.5214]], "relaxed_in": "r²SCAN", "starting_structure": "a calculated one from the Alexandria database"}, "ground_state": {"method": "r²SCAN", "program": "dft", "energy_above_hull_meV_per_atom": 34, "magnetic_order": "none"}, "notes_on_the_results": {"notes": ["Without the coupling, neither edge is a threefold level that lies clear of the other bands, so no split-off energy is given.", "Spins at the valence edge: the band's two branches lie within 1 meV of each other. Near the zone-boundary point k = (1, 0, 0) they have no splitting that is linear in k, or one with a coefficient under 0.05 eV Å.", "Spins at the conduction edge: the band's two branches lie 3.6 meV apart. The edge lies 0.066 Å⁻¹ from the zone-boundary point k = (0.5, 0, 0.5), where time reversal makes them meet, and under 1 meV lower than the band there. Near that point they have no splitting that is linear in k, or one with a coefficient under 0.05 eV Å. The fit gives about 0.032, which is too small to be resolved here."]}, "run_times": {"this_property": ["r²SCAN+SOC single point with band energies (10 atoms, 96 k-points, with a search for the band edges over many further k-points): 11 s on 16 vCPUs (Intel Xeon)."]}}